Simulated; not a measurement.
{"formula": "Y2PS", "space_group": "R-3m", "property": "electron–phonon coupling and superconductivity", "method": {"name": "Harmonic phonons and their coupling to the electrons by linear response in r²SCAN, without spin–orbit coupling, and then the isotropic Eliashberg equations, with an assumed μ* of 0.13, the conventional value (arXiv:cond-mat/9604124), which we take at the phonons' root mean square energy", "program": "dft", "known_error": "In our tests on 39 superconductors it gave 0.3 to 5.5 times the measured transition temperature, and typically 1.3 times, on 20 its λ was typically 1.5 times the value inferred from experiment, and a few metals that hardly superconduct, or don't, got transitions of up to 12 K."}, "notes": ["The mesh of phonons stands for a supercell 11 Å wide. The electrons' smearing of 0.4 eV, with which the phonons were calculated, can hide a weak charge-density wave. For the sums over the Fermi surface, the phonons and their coupling were interpolated onto a much denser mesh.", "With an eighth of the points on the mesh for the Fermi surface, λ comes out within 1%. The full mesh's density of states is within 3% of the converged one. The phonons' own mesh wasn't refined. At q = (0, 0, 1.5) and q = (0.5, 0, 0.5) in the reciprocal axes of the cell that is given, where a distortion would double the primitive cell, the phonons are merely interpolated, so an instability there could be missed.", "A transition temperature of zero means that none was found down to 0.1 K."], "structure": {"cell": {"a": 3.965, "c": 19.459}, "sites": [["Y", "6c", 0, 0, 0.253], ["P", "3a", 0, 0, 0], ["S", "3b", 0, 0, 0.5]], "relaxed_in": "r²SCAN", "starting_structure": "a calculated one from the Materials Project"}, "values": {"electron_phonon_coupling_lambda": 0.29, "lambda_by_the_element_that_moves": {"Y": 0.19, "P": 0.05, "S": 0.05}, "three_lowest_branches_share_of_lambda_percent": 21, "most_strongly_coupled_share_of_the_zone_that_gives_half_of_lambda_percent": 41, "superconducting_temperature_K": 0.0, "superconducting_temperature_at_other_mu_star_K": {"0.10": 0, "0.16": 0}, "superconducting_temperature_anisotropic_K": 0.0, "sommerfeld_coefficient_with_phonon_enhancement_mJ_per_K2_per_mol_of_formula_units": 3.8, "states_of_both_spins_at_fermi_level_per_eV_per_atom": 0.31, "plasma_energy_eV": 5.2, "root_mean_square_fermi_speed_1e6_m_per_s": 0.85, "coupling_weighted_logarithmic_mean_phonon_energy_meV": 21, "coupling_weighted_root_mean_square_phonon_energy_meV": 25, "lambda_times_mean_square_phonon_energy_meV2": 180, "phonon_energy_below_which_half_of_lambda_lies_meV": 19, "highest_phonon_energy_meV": 41}, "ground_state": {"method": "r²SCAN", "program": "dft", "energy_above_hull_meV_per_atom": 0, "magnetic_order": "none"}, "run_times": {"this_property": ["r²SCAN single point (4 atoms, 108 k-points): 3 s on 4 vCPUs (AMD EPYC 9R45).", "r²SCAN relaxation, 2 runs (4 atoms, 4 steps): 8 s (500 k-points) and 16 s (2,704 k-points) on 4 vCPUs (Intel Xeon 6975P-C).", "r²SCAN DFPT electron–phonon coupling with its ground state, Boltzmann resistivity and Eliashberg equations (4 atoms, 432 k-points, 16-point q-mesh, 8,192-point fine k- and q-mesh): 17 min on 16 vCPUs (Intel Xeon).", "Together these used 4.6 vCPU-hours."]}}